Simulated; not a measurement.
{"formula": "CH3CsN2O", "space_group": "P2_12_12_1", "property": "refractive index and optical absorption", "method": {"name": "r²SCAN+rVV10 by independent particles, moved to HSE06's gap, without excitons, local fields, phonons or spin–orbit coupling", "program": "dft", "known_error": "In our tests on 54 crystals with direct gaps over 1.2 eV, it missed the refractive index measured below the gap by 3% on average, while Abbe numbers were about a quarter too high, and absorption near the edge was often only half the measured."}, "notes": ["The remaining notes are on the crystal's structure and ground state.", "The gap in r²SCAN+rVV10 is typically 20 to 30% too narrow, by our tests."], "values": {"refractive_index_at_long_wavelengths": 1.66, "electronic_permittivity": 2.74, "refractive_index_at_589_nm": 1.68, "refractive_index_at_589_nm_by_polarisation": {"along a": 1.66, "along b": 1.66, "along c": 1.7}, "birefringence_at_long_wavelengths": 0.038, "birefringence_at_589_nm": 0.043, "abbe_number": 48, "onset_of_direct_absorption_at_1_per_μm_eV": 6.13, "onset_above_band_gap_eV": 0.31, "onset_of_direct_absorption_at_10_per_μm_eV": 6.44, "direct_absorption_at_589_nm_per_μm": 0, "efficiency_of_an_ideal_solar_cell_0.5_μm_thick_by_direct_absorption_percent": 0.0}, "structure": {"cell": {"a": 6.37, "b": 7.179, "c": 8.81}, "sites": [["Cs", "4a", 0.1526, 0.0761, 0.1279], ["C", "4a", 0.1911, 0.5842, 0.0489], ["O", "4a", 0.0406, 0.4682, 0.0627], ["N", "4a", 0.1762, 0.393, 0.6719], ["N", "4a", 0.2179, 0.6859, 0.9238], ["H", "4a", 0.0402, 0.3198, 0.6544], ["H", "4a", 0.1555, 0.229, 0.439], ["H", "4a", 0.181, 0.4929, 0.7549]], "relaxed_in": "r²SCAN+rVV10", "starting_structure": "a calculated one from the Materials Project"}, "ground_state": {"method": "r²SCAN+rVV10", "program": "dft", "energy_above_hull_meV_per_atom": 4, "magnetic_order": "none"}, "notes_on_the_results": {"notes": ["Every transition is moved up by 0.98 eV, which makes the least direct gap 5.82 eV, as in HSE06. That is also its band gap.", "The transition across r²SCAN+rVV10's least direct gap, at Γ, is forbidden or nearly so: its Kane energy 2|p|²/m is under 0.01 eV. The first transition at that point whose mean Kane energy is 1 eV or more lies 0.88 eV higher.", "Direct absorption that is under 1 per μm, but can still matter in a thick piece, begins at the least direct gap of 5.82 eV.", "Some polarisation reaches 1 per μm at 6.07 eV, and at 6.30 eV all of them do, a spread of 0.23 eV. By axis, it is first reached at 6.30 eV along a, 6.21 eV along b and 6.07 eV along c.", "Up to 13 eV, the mean ε₂, smoothed, has peaks of 3.0 at 7.0 eV, 2.6 at 7.8 eV and 2.1 at 8.5 eV.", "The onsets share the error of HSE06's gap. In our tests on crystals other than halides to which it gave 4 to 6 eV, HSE06 missed 14 measured band gaps by 0.4 eV on average, nearly always too narrow, and 28 edges of absorption by as much, either way."]}, "run_times": {"this_property": ["HSE06 single point with band energies (32 atoms, 3×3×3 k-mesh, bands at 7 k-points): 35 s on 16 vCPUs (AMD EPYC).", "r²SCAN+rVV10 single point with independent-particle optics, 2 runs (32 atoms, 48 k-points): 26 s (1 k-point for the optics, 58 empty bands) and 4.1 min (90 empty bands) on 16 vCPUs (AMD EPYC).", "Together these used 82 vCPU-minutes."]}}